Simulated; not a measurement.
{"title": "On InF₃(01-12), SiCl₄ hands one Cl to one In atom that has 2 already, and leaves with one of the surface's halogen atoms", "sort": "barrier of a ligand exchange", "process": "A model of a step in thermal atomic layer etching. Materials and reagents are varied systematically, so this pair needn't be a known or workable etch.", "equation": "F* + SiCl₄ → Cl* + SiFCl₃", "notation": "A star marks what is bound to the surface. Each gas is the one written molecule, though some would condense or form dimers, as those of Al and Ga do strongly.", "surface": "InF₃(01-12). The reacting atom is one of the top In atoms, chosen for its low coordination. Before any exchange it has 6 F as neighbours, of which no F is terminal. Only paths that hand the ligand to that atom were searched. It already carries 2 Cl in place of as many of the surface's F, in the lowest form that a search with the potential and DFT's relaxations found. That state may be metastable, since the learned potential met a form 0.34 eV below its own lowest, in which a ligand was no longer bonded to the reacting atom, and which DFT didn't calculate.", "series": [{"series": "On fluorides and fluorinated surfaces, SiCl₄ hands one Cl to a metal atom that has 2 already, and leaves with one of the surface's halogen atoms", "what_changes": "the surface", "here": "InF₃(01-12)"}, {"series": "On InF₃(01-12), a reagent hands one Cl to one In atom that has 2 already, and leaves with one of the surface's halogen atoms", "what_changes": "the reagent", "here": "SiCl₄"}, {"series": "On InF₃(01-12), SiCl₄ hands one Cl after another to one In atom", "what_changes": "the number that the atom has already", "here": 2}], "method": {"slab": "The slab was cut from the crystal, at r²SCAN+rVV10's lattice, as a stoichiometric and nonpolar one whose ending the learned potential PET-MAD chose. Both its sides were relaxed in r²SCAN+rVV10 before its lowest atoms were held. As it relaxed, the face rebuilt itself, so that its top octahedra share edges in pairs, and none has a terminal F. For this record DFT relaxed all but the 24 held atoms of the slab's 96 (In₂₄Cl₂F₇₀), in a periodic cell of 11.46 by 11.74 Å at 61° (1.17 nm²) that is 27.5 Å high.", "dft": "Plane-wave PAW DFT, with a cutoff of 570 eV (around which the plane waves fade out), the Γ point alone, Gaussian smearing of 0.02 eV and a dipole correction. Each gas is one molecule in a box, at the same cutoff. Structures were converged on r²SCAN+rVV10's own forces, to 0.03 eV/Å unless a doubt says otherwise, by our optimiser, in which a learned potential only chooses the next point. Each energy is then a single point with a search for lower electronic states, magnetic ones included. The values in HSE06-D3(BJ), rev-vdW-DF2, RPBE and ωB97M-V are such single points on r²SCAN+rVV10's structures, and not those methods' own minima or saddles. RPBE has no dispersion term, so can put a state that dispersion binds, as it does a large adsorbed molecule, far too high.", "search": "Paths were searched with the potential PET-MAD (PET-MAD-S 1.6, learned from r²SCAN without spin), with D3(BJ) added. From 64 choices of reacting atoms it relaxed 232 poses with the bonds half made, tried to climb from 40 of them to saddles, and drove the bonds from 52 other starts, and found 6 paths, repeats included. The choices were of these sorts: Si goes to a bridging F of the same In atom; Si goes to a bridging F that isn't bonded to that In atom. One of the lowest paths was then tried in DFT. Each saddle has a negative curvature in DFT, and was followed down on both sides. A lower path, or another reaction altogether, may exist. Where a path's products lie above its saddle, it was ranked mostly by their energy in the potential. The chosen path began with the reagent's centre already on the anion, so DFT also sought the way there, by drawing that bond apart.", "zero_point_terms": "They are harmonic, from the vibrations of 15 atoms at and around the reacting bonds, with all the others held.", "warnings": "The optimiser's points go through the program's interface for dynamics, which can warn of a trajectory's energy whenever the search jumps to an unrelated structure. A real change of electronic state at a given structure shows against its single point, and is then listed as a doubt."}, "known_errors": ["This sort missed our check against the temperatures at which chlorosilanes begin to exchange Cl for F on fluoride powders, which tests only an order. Over 14 cases, the path's highest point over the free reagent in r²SCAN+rVV10 put 16 of 22 like pairs (73%) in the measured order, where the mark was 75% and chance gives 50%. No other reagent or sort of surface was tested. Si(CH₃)₄, which doesn't react, lay above SiCl₄ on 5 of the 5 fluorides that have both values, where the mark was 5 of 6. No single step's measured barrier was found.", "A search with twice the effort and another seed led DFT to a highest saddle or a product over 0.1 eV lower in 8 of 28 repeated cases (by up to 1.19 eV), and to another sort of outcome in 3. On bare oxides alone, it found a lower one in 4 of 7. A finer k-mesh changed 14 cases' energies by 0.003 eV on average (0.4% of their mean size), and by at most 0.01.", "Molecules and crystals passed our check of the changes between like cases, against measured or tabulated enthalpies, which include the vibrations that these energies lack. r²SCAN+rVV10's mean errors, with their shares of the enthalpies' mean size, were 0.17 eV (5%) for 19 sublimations of halides, 0.10 eV (9%) for 13 gaseous dimers and adducts, 0.31 eV (33%) for 9 gas reactions that each exchange two to four F for Cl (half of it from InF₃ alone) and 0.33 eV (35%) for 4 reactions that form gaseous acetylacetonates. In the first two groups its values mostly lie above the enthalpies. On r²SCAN+rVV10's structures the four shares were 4, 8, 50 and 52% in HSE06-D3(BJ); 11, 10, 39 and 46% in rev-vdW-DF2; 43, 42, 41 and 53% in RPBE; 4, 5, 35 and 24% in ωB97M-V.", "Energies are electronic ones, extrapolated to no smearing, with no zero-point, thermal or entropy terms and no spin–orbit coupling. They hold for this slab and coverage, and the slab's size wasn't varied for this case.", "No deeper bound state was searched for in this case."], "doubts": ["Some of these results are doubtful; see the notes after them."], "reacting_bonds": {"site_and_mechanism": "Si goes to a bridging F that isn't bonded to that In atom", "bonds_to_form": ["Cl101–In22", "Si97–F88"], "bonds_to_break": ["Si97–Cl101"]}, "outcome": "One saddle was found on the path.", "values": [{"quantity": "barrier, for a later part of the step", "definition": "The energy of the saddle less that of the path's start.", "eV": {"r²SCAN+rVV10": 1.35, "HSE06-D3(BJ)": 1.46, "rev-vdW-DF2": 1.31, "RPBE": 1.52, "ωB97M-V": 1.35}, "agreement": "The slab's 4 methods with dispersion span 0.15 eV, or 11% of r²SCAN+rVV10's value.", "zero_point_term_to_add_eV": {"r²SCAN+rVV10": -0.01}}, {"quantity": "saddle's energy from the gas, for a later part of the step", "definition": "The energy of the saddle less that of the reactants apart. It's negative where the saddle lies below the gas's level.", "eV": {"r²SCAN+rVV10": 0.87, "HSE06-D3(BJ)": 0.95, "rev-vdW-DF2": 0.99, "RPBE": 2.18, "ωB97M-V": 0.89}, "agreement": "The slab's 4 methods with dispersion agree on the sign, and span 0.12 eV, or 14% of r²SCAN+rVV10's value. RPBE, without dispersion, has the same sign as r²SCAN+rVV10.", "zero_point_term_to_add_eV": {"r²SCAN+rVV10": 0.02}}, {"quantity": "reverse barrier, for a part of the step, with further reactions", "definition": "The energy of the saddle less that of the path's end. It isn't that of the equation as written, since other bonds have changed too (in the path's end, In22–Cl96 parted).", "eV": {"r²SCAN+rVV10": 1.82, "HSE06-D3(BJ)": 1.94, "rev-vdW-DF2": 1.82, "RPBE": 2.18, "ωB97M-V": 1.89}, "agreement": "The slab's 4 methods with dispersion span 0.12 eV, or 7% of r²SCAN+rVV10's value.", "zero_point_term_to_add_eV": {"r²SCAN+rVV10": 0.0}}, {"quantity": "largest rise, for a later part of the step", "definition": "Each method's own largest rise from one state to a later one, between the reactants and the products, among the states that it calculated. In r²SCAN+rVV10 it's from the path's start to the saddle.", "eV": {"r²SCAN+rVV10": 1.35, "HSE06-D3(BJ)": 1.46, "rev-vdW-DF2": 1.31, "RPBE": 2.18, "ωB97M-V": 1.35}, "agreement": "The slab's 4 methods with dispersion span 0.15 eV, or 11% of r²SCAN+rVV10's value.", "zero_point_term_to_add_eV": {"r²SCAN+rVV10": -0.01}}, {"quantity": "adsorption energy", "definition": "The energy of the path's start less that of the reactants apart. It's negative where the gas binds. That state is a chemically bound adduct, with Si97–F88 formed. Only places near the reacting sites were searched.", "eV": {"r²SCAN+rVV10": -0.48, "HSE06-D3(BJ)": -0.51, "rev-vdW-DF2": -0.32, "RPBE": 0.65, "ωB97M-V": -0.46}, "agreement": "The slab's 4 methods with dispersion agree on the sign, and span 0.19 eV, or 40% of r²SCAN+rVV10's value. RPBE, without dispersion, has the opposite sign to r²SCAN+rVV10.", "zero_point_term_to_add_eV": {"r²SCAN+rVV10": 0.02}}, {"quantity": "reaction energy, with further reactions", "definition": "The energy of the products apart less that of the reactants apart. It's negative where the step releases energy. The surface after was relaxed from this path's end, and may not be in its lowest form. It isn't that of the equation as written, since other bonds have changed too (in the surface after the step, In22–Cl96 parted).", "eV": {"r²SCAN+rVV10": -0.16, "HSE06-D3(BJ)": -0.18, "rev-vdW-DF2": -0.2, "RPBE": -0.04, "ωB97M-V": -0.21}, "agreement": "The slab's 4 methods with dispersion agree on the sign, and span 0.05 eV, or 31% of r²SCAN+rVV10's value. RPBE, without dispersion, has the same sign as r²SCAN+rVV10.", "zero_point_term_to_add_eV": {"r²SCAN+rVV10": 0.0}}, {"quantity": "reaction energy before anything leaves, with further reactions", "definition": "The energy of the path's end less that of the reactants apart. It isn't that of the equation as written, since other bonds have changed too (in the path's end, In22–Cl96 parted).", "eV": {"r²SCAN+rVV10": -0.95, "HSE06-D3(BJ)": -1.0, "rev-vdW-DF2": -0.83, "RPBE": 0.0, "ωB97M-V": -1.0}, "agreement": "The slab's 4 methods with dispersion agree on the sign, and span 0.17 eV, or 18% of r²SCAN+rVV10's value.", "zero_point_term_to_add_eV": {"r²SCAN+rVV10": 0.02}}, {"quantity": "desorption energy of what leaves, with further reactions", "definition": "The energy of the products apart less that of the path's end. It includes the surface's relaxation afterwards, and no barrier to it was searched for. It isn't that of the equation as written, since other bonds have changed too (in the surface after the step, In22–Cl96 parted; in the path's end, In22–Cl96 parted).", "eV": {"r²SCAN+rVV10": 0.79, "HSE06-D3(BJ)": 0.81, "rev-vdW-DF2": 0.63, "RPBE": -0.04, "ωB97M-V": 0.79}, "agreement": "The slab's 4 methods with dispersion agree on the sign, and span 0.18 eV, or 23% of r²SCAN+rVV10's value. RPBE, without dispersion, has the opposite sign to r²SCAN+rVV10.", "zero_point_term_to_add_eV": {"r²SCAN+rVV10": -0.01}}, {"quantity": "reaction energy once the surface has settled", "definition": "The same equation's energy, with the surface after in the lowest form that a separate search found for the ligand on that atom. It was relaxed by DFT, at a cutoff of 570 eV throughout, and no path to it was calculated. This record's doubts don't cover that form. In that form, 1 Cl lies under the surface, and no way there was calculated. So that state's energy isn't that of binding on top.", "eV": {"r²SCAN+rVV10": -0.44, "rev-vdW-DF2": -0.43, "RPBE": -0.2, "HSE06-D3(BJ)": -0.47, "ωB97M-V": -0.48}, "agreement": "The slab's 4 methods with dispersion agree on the sign, and span 0.05 eV, or 11% of r²SCAN+rVV10's value. RPBE, without dispersion, has the same sign as r²SCAN+rVV10."}], "rate_constants": {"about": "log₁₀ of rates in s⁻¹ over one saddle at one site, by harmonic transition-state theory. Each takes its method's energies, and r²SCAN+rVV10's quantum vibrations of the atoms that the zero-point terms cover, with those under 50 cm⁻¹ raised to that. The spread is that of the methods with dispersion. It isn't the whole error, since tunnelling, other paths, anharmonic motion and the other atoms' entropy are left out. None is given where a barrier is too low for the theory, or from a molecule that the method binds by under 3kT. They haven't been checked against measurements, and aren't rates of growth or etching.", "tables": [{"of": "From the gas over the saddle. It's for a free site and an ideal gas at 1 Torr, and holds while adsorbed molecules mostly desorb again. None is given where they would mostly fill the site. That saddle is only a later part's, and an earlier one may lie higher.", "rates": [{"celsius": 150, "log10_per_second": {"r²SCAN+rVV10": -10.0, "HSE06-D3(BJ)": -10.9, "rev-vdW-DF2": -11.4, "RPBE": -25.6, "ωB97M-V": -10.2}, "spread_in_decades": 1.4}, {"celsius": 250, "log10_per_second": {"r²SCAN+rVV10": -7.9, "HSE06-D3(BJ)": -8.6, "rev-vdW-DF2": -9.0, "RPBE": -20.4, "ωB97M-V": -8.0}, "spread_in_decades": 1.1}, {"celsius": 350, "log10_per_second": {"r²SCAN+rVV10": -6.4, "HSE06-D3(BJ)": -7.0, "rev-vdW-DF2": -7.3, "RPBE": -16.9, "ωB97M-V": -6.5}, "spread_in_decades": 0.9}]}, {"of": "From the path's start over the saddle. The molecule can desorb instead, so this doesn't rank gases by how readily they react. That saddle is only a later part's, and an earlier one may lie higher.", "rates": [{"celsius": 150, "log10_per_second": {"r²SCAN+rVV10": -3.4, "HSE06-D3(BJ)": -4.7, "rev-vdW-DF2": -2.9, "RPBE": null, "ωB97M-V": -3.4}, "spread_in_decades": 1.8}, {"celsius": 250, "log10_per_second": {"r²SCAN+rVV10": -0.3, "HSE06-D3(BJ)": -1.3, "rev-vdW-DF2": 0.1, "RPBE": null, "ωB97M-V": -0.3}, "spread_in_decades": 1.4}, {"celsius": 350, "log10_per_second": {"r²SCAN+rVV10": 1.8, "HSE06-D3(BJ)": 0.9, "rev-vdW-DF2": 2.1, "RPBE": null, "ωB97M-V": 1.8}, "spread_in_decades": 1.2}]}]}, "states": {"about": "All of these are r²SCAN+rVV10's, unless a key names another method. An atom's number is its place in the cell, and a bonded neighbour is any atom within about 1.3 times the sum of the covalent radii, which at a saddle can be a mere contact. Energies count from the surface before the step, with any arriving gas far away. An imaginary wavenumber is from DFT's curvature along a direction that the optimiser's model gave, so its size is a lower limit. A slab's gap and edges are those of the whole thin slab at its k-points, surface states and underside included, so they aren't the material's own. Where a molecule has no bound empty level, its LUMO is a state of its box. The dipole is the whole cell's, and is positive where its positive end is on top.", "in_order": [{"state": "the surface before the step", "is": "a minimum", "bonded_neighbours_Å": {"In22": "F85 2.07, F41 2.08, F73 2.10, F87 2.12, Cl95 2.46, Cl96 2.57", "F88": "In17 2.12, In21 2.16"}, "bader_charges_e": {"In22": 2.08, "F88": -0.74}, "gap_eV": {"r²SCAN+rVV10": 3.78, "HSE06-D3(BJ)": 4.82}, "band_edges_from_the_vacuum_eV": {"r²SCAN+rVV10": {"highest_filled": -8.6, "lowest_empty": -4.82}, "HSE06-D3(BJ)": {"highest_filled": -9.31, "lowest_empty": -4.49}}, "dipole_e_Å": 0.0}, {"state": "the arriving gas", "is": "a molecule of SiCl₄", "lengths_Å": {"Si97–Cl101": 2.02}, "bonded_neighbours_Å": {"Si97": "Cl101 2.02, Cl98 2.02, Cl99 2.02, Cl100 2.02", "Cl101": "Si97 2.02"}, "bader_charges_e": {"Si97": 3.03, "Cl101": -0.76}, "homo_lumo_gap_eV": {"r²SCAN+rVV10": 7.08, "HSE06-D3(BJ)": 7.89}}, {"state": "the path's start", "is": "a minimum", "energy_eV": -0.48, "lengths_Å": {"Cl101–In22": 5.05, "Si97–F88": 1.77, "Si97–Cl101": 2.04}, "bonded_neighbours_Å": {"In22": "F85 2.07, F41 2.08, F73 2.09, F87 2.12, Cl95 2.47, Cl96 2.57", "F88": "Si97 1.77, In17 2.16", "Si97": "F88 1.77, Cl101 2.04, Cl98 2.07, Cl99 2.10, Cl100 2.26", "Cl101": "Si97 2.04"}, "bader_charges_e": {"In22": 2.08, "F88": -0.85, "Si97": 3.05, "Cl101": -0.74, "sum over the atoms from the gas": 0.17}, "gap_eV": {"r²SCAN+rVV10": 2.49, "HSE06-D3(BJ)": 3.46}, "dipole_e_Å": -0.46, "other_bonds_since_the_reactants": "In21–Cl100 formed, and In21–F88 parted"}, {"state": "the saddle", "is": "a saddle", "energy_eV": 0.87, "lengths_Å": {"Cl101–In22": 2.71, "Si97–F88": 1.63, "Si97–Cl101": 2.65}, "angles_deg": {"Si97–Cl101–In22": 128, "Cl101–Si97–F88": 79}, "imaginary_wavenumber_per_cm": 139, "bonded_neighbours_Å": {"In22": "F73 2.07, F85 2.11, F87 2.16, F41 2.19, Cl95 2.60, Cl96 2.69, Cl101 2.71", "F88": "Si97 1.63, In17 2.32", "Si97": "F88 1.63, Cl99 2.02, Cl98 2.07, Cl100 2.09, Cl101 2.65", "Cl101": "Si97 2.65, In22 2.71"}, "bader_charges_e": {"In22": 2.06, "F88": -0.87, "Si97": 3.06, "Cl101": -0.64}, "gap_eV": {"r²SCAN+rVV10": 2.39, "HSE06-D3(BJ)": 3.31}, "dipole_e_Å": -0.16, "other_bonds_since_the_reactants": "In21–Cl100 formed, and In21–F88 parted"}, {"state": "the path's end", "is": "a minimum", "energy_eV": -0.95, "lengths_Å": {"Cl101–In22": 2.36, "Si97–F88": 1.62, "Si97–Cl101": 5.62}, "bonded_neighbours_Å": {"In22": "F85 2.09, F41 2.11, F73 2.12, F87 2.12, Cl101 2.36, Cl95 2.69", "F88": "Si97 1.62, In17 2.29", "Si97": "F88 1.62, Cl98 2.00, Cl99 2.00, Cl100 2.01", "Cl101": "In22 2.36"}, "bader_charges_e": {"In22": 2.06, "F88": -0.87, "Si97": 3.13, "Cl101": -0.6}, "gap_eV": {"r²SCAN+rVV10": 2.66, "HSE06-D3(BJ)": 3.63}, "dipole_e_Å": 0.05, "other_bonds_since_the_reactants": "In9–Cl96 formed, and In21–F88 and In22–Cl96 parted"}, {"state": "the surface after the step", "is": "a minimum", "lengths_Å": {"Cl101–In22": 2.36}, "bonded_neighbours_Å": {"In22": "F85 2.09, F41 2.11, F73 2.11, F87 2.13, Cl101 2.36, Cl95 2.68", "Cl101": "In22 2.36"}, "bader_charges_e": {"In22": 2.05, "Cl101": -0.59}, "gap_eV": {"r²SCAN+rVV10": 2.56, "HSE06-D3(BJ)": 3.53}, "band_edges_from_the_vacuum_eV": {"r²SCAN+rVV10": {"highest_filled": -7.84, "lowest_empty": -5.28}, "HSE06-D3(BJ)": {"highest_filled": -8.48, "lowest_empty": -4.95}}, "dipole_e_Å": -0.31, "other_bonds_since_the_reactants": "In9–Cl96 formed, and In22–Cl96 parted"}, {"state": "the leaving gas", "is": "a molecule of SiCl₃F", "lengths_Å": {"Si97–F88": 1.57}, "bonded_neighbours_Å": {"F88": "Si97 1.57", "Si97": "F88 1.57, Cl98 2.01, Cl100 2.01, Cl99 2.01"}, "bader_charges_e": {"F88": -0.86, "Si97": 3.14}, "homo_lumo_gap_eV": {"r²SCAN+rVV10": 7.46, "HSE06-D3(BJ)": 8.19}}]}, "structures": {"about": "Positions in Å of the reacting groups and the atoms that hold them, with the vacuum along +z. The minima and saddles are r²SCAN+rVV10's. The slab is periodic in its plane, so two bonded atoms may be printed a cell apart.", "the path's start": "In17 1.72 5.10 14.87; In21 -1.13 2.65 15.02; In22 2.07 -0.04 14.95; F41 1.46 0.67 13.10; F73 3.20 1.61 15.54; F85 3.52 -1.05 13.85; F87 0.63 -1.56 14.59; F88 1.38 4.07 16.73; Cl95 0.19 0.90 16.25; Cl96 3.45 -1.23 16.77; Si97 0.69 4.38 18.34; Cl98 1.44 6.30 18.21; Cl99 -0.48 4.71 20.04; Cl100 -1.24 3.81 17.30; Cl101 1.86 2.87 19.07", "the saddle": "In17 1.79 5.01 14.78; In21 -1.27 2.50 14.86; In22 2.05 -0.10 15.28; F41 1.42 0.47 13.26; F73 3.19 1.63 15.18; F85 3.40 -1.14 14.04; F87 0.77 -1.80 14.91; F88 2.11 3.84 16.76; Cl95 -0.45 0.45 15.76; Cl96 3.77 -1.39 16.90; Si97 1.19 3.70 18.10; Cl98 0.98 5.75 18.36; Cl99 1.83 3.20 19.94; Cl100 -0.78 3.23 17.61; Cl101 1.87 1.18 17.67", "the path's end": "In17 1.80 4.95 14.58; In21 -1.20 2.34 14.82; In22 2.03 -0.03 15.14; F41 1.55 0.64 13.20; F73 3.22 1.69 15.48; F85 3.60 -1.09 14.25; F87 0.37 -1.25 14.62; F88 1.99 4.13 16.71; Cl95 0.14 1.33 16.49; Cl96 6.00 -1.76 16.79; Si97 1.81 4.38 18.30; Cl98 2.84 6.04 18.73; Cl99 2.55 2.75 19.18; Cl100 -0.16 4.60 18.61; Cl101 2.46 -1.09 17.20"}, "notes_on_the_results": {"doubts": ["By the path's end, In22–Cl96 parted too. The equation doesn't show that, and the energies include it.", "The bond Si97–F88 is already made at the path's start, so the reagent is chemically bound there. No saddle was located for that bond's forming, and in like steps that saddle is often the higher one."]}, "run_times": ["search for low forms with the learned potential PET-MAD and D3(BJ), 3 runs (96 atoms): 831 to 1,127 s each on 16 vCPUs (AMD EPYC, Intel Xeon).", "r²SCAN+rVV10 relaxation, with the learned potential PET-MAD choosing the steps, 14 runs (96 to 101 atoms): 27 to 101 s each on 16 vCPUs (AMD EPYC, Intel Xeon).", "r²SCAN+rVV10 single point, with a search for lower electronic states, 17 runs (96 to 101 atoms): 36 to 135 s each on 16 vCPUs (AMD EPYC, Intel Xeon, Intel Xeon 6975P-C).", "search for a molecule's low forms with the learned potential OrbMol-v2, 2 runs (5 atoms): 13 to 18 s each on 8 vCPUs (AMD EPYC).", "search for the step's paths with the learned potential PET-MAD and D3(BJ) (101 atoms): 6,552 s on 16 vCPUs (Intel Xeon).", "r²SCAN+rVV10 relaxation of a molecule in the DFT code, with the learned potential PET-MAD choosing the steps, 3 runs (5 atoms): 16 to 49 s each on 8 vCPUs (AMD EPYC, Intel Xeon).", "r²SCAN+rVV10 single point of a molecule in the DFT code, with a search for lower electronic states, 5 runs (5 atoms): 22 to 57 s each on 8 vCPUs (AMD EPYC, Intel Xeon).", "r²SCAN+rVV10 search for saddles and their ends in the DFT code, with the learned potential PET-MAD choosing the steps, 2 runs (101 atoms): 165 to 501 s each on 16 vCPUs (Intel Xeon).", "rev-vdW-DF2 single point of a molecule in the DFT code, with a search for lower electronic states, 4 runs (5 atoms): 15 to 26 s each on 8 vCPUs (AMD EPYC).", "RPBE single point of a molecule in the DFT code, with a search for lower electronic states, 4 runs (5 atoms): 8 to 12 s each on 8 vCPUs (AMD EPYC).", "HSE06-D3(BJ) single point of a molecule in the DFT code, with a search for lower electronic states, 4 runs (5 atoms): 16 to 29 s each on 8 vCPUs (AMD EPYC).", "ωB97M-V single point of a molecule in the DFT code, with a search for lower electronic states, 4 runs (5 atoms): 55 to 99 s each on 8 vCPUs (AMD EPYC).", "rev-vdW-DF2 single point, with a search for lower electronic states, 4 runs (96 atoms): 29 to 62 s each on 16 vCPUs (AMD EPYC, AMD EPYC 9755).", "RPBE single point, with a search for lower electronic states, 4 runs (96 atoms): 19 to 34 s each on 16 vCPUs (AMD EPYC, AMD EPYC 9755).", "HSE06-D3(BJ) single point, with a search for lower electronic states (96 atoms): 23 s on one H100.", "ωB97M-V single point, with a search for lower electronic states (96 atoms): 23 s on one H100.", "rev-vdW-DF2 single points on 4 structures in the DFT code, with a search for lower electronic states (101 atoms): 183 s on 16 vCPUs (AMD EPYC).", "RPBE single points on 4 structures in the DFT code, with a search for lower electronic states (101 atoms): 249 s on 16 vCPUs (Intel Xeon).", "HSE06-D3(BJ) single points on 4 structures in the DFT code, with a search for lower electronic states (101 atoms): 50 s on one H100.", "ωB97M-V single points on 4 structures in the DFT code, with a search for lower electronic states (101 atoms): 131 s on one H100.", "r²SCAN+rVV10 force constants by finite differences in the DFT code, 5 runs (96 to 101 atoms): 566 to 1,842 s each on 16 vCPUs (Intel Xeon).", "r²SCAN+rVV10 force constants by finite differences in the DFT code, 2 runs (5 atoms): 74 to 100 s each on 8 vCPUs (AMD EPYC).", "HSE06-D3(BJ) single point, with a search for lower electronic states, 3 runs (96 atoms): 14 to 15 s each on one H200.", "ωB97M-V single point, with a search for lower electronic states, 3 runs (96 atoms): 20 to 23 s each on one H200.", "r²SCAN+rVV10 relaxation of a molecule in the DFT code, with the learned potential OrbMol-v2 choosing the steps, 2 runs (5 atoms): 16 to 17 s each on 16 vCPUs (AMD EPYC)."]}